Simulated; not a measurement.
{"formula": "Sr5P8", "space_group": "C2/m", "property": "doping limits", "method": {"name": "r²SCAN+rVV10 supercells of the charged native defects, at one k-point, corrected for their size, and set against HSE06's band edges", "program": "VASP 6.6.1, with our DFT code for the band edges and the permittivity, and pydefect 0.10.1 for the correction", "known_error": "Where two crystals' limits differed by 0.75 eV or more, the one with the lower value had reached the higher measured carrier density in 26 of 26 p-type pairs, mostly against three oxides, and 36 of 47 n-type ones, and in wide gaps the limits can be too hopeful by 0.7 eV or more."}, "notes": ["The limits are from vacancies of Sr and P; the vacancy of a whole P₈ group; interstitial Sr and P; the antisites Sr on P and P on Sr. Net charges are in brackets, with any spin. The elements' usual charges are no guide here, so each is taken with its electrons paired at growing charges of both signs, up to one that is too great for it, and beyond 4 only as far as its ions' full charges lead. One that involves only Sr keeps its usual charge, though. Unpaired electrons are tried where one of those states has a level for them. A listed state needn't be the defect's stable one anywhere in the gap, and at a high charge may include carriers that the host traps beside it. A defect that rebuilds its bonds in a way that wasn't calculated may cost less, which would make a limit too hopeful. No group was calculated as an interstitial. The supercell has 52 atoms, and its images lie 11.4 Å apart. There, at one mean-value k-point, away from Γ, VASP relaxed 141 defect structures with PBEsol, and then, with r²SCAN+rVV10, each defect's best at each charge that it held. A relaxation stops, often at its first step in the second functional, once it is predicted to gain under 4 meV more in the first or 8 meV in the second, and that gain is counted. One that runs out of steps may have up to 50 meV left. The size correction (after Kumagai and Oba) uses a static permittivity of 14 to 23 by axis.", "A limit is the Fermi level at which the first of these native defects costs nothing, and says nothing of whether a dopant dissolves or is shallow.", "The remaining notes are on the crystal's structure and ground state.", "The gap in r²SCAN+rVV10 is typically 20 to 30% too narrow, by our tests."], "values": {"host_band_gap_eV": 1.87, "p_type_limit_above_valence_band_eV": -0.1, "n_type_limit_below_conduction_band_eV": -0.09, "growth_for_these_limits": "the only one that competing phases leave"}, "structure": {"cell": {"a": 7.219, "b": 12.406, "c": 7.826, "beta": 108.19}, "sites": [["Sr", "2a", 0, 0, 0], ["Sr", "4g", 0, 0.3234, 0], ["Sr", "4h", 0, 0.1651, 0.5], ["P", "4i", 0.2891, 0, 0.7391], ["P", "4i", 0.4481, 0, 0.3393], ["P", "8j", 0.2245, 0.3527, 0.7352]], "relaxed_in": "r²SCAN+rVV10", "starting_structure": "a calculated one, made by putting other elements into a structure from the Materials Project or the Crystallography Open Database and relaxing it with the learned potential PET-OMat"}, "ground_state": {"method": "r²SCAN+rVV10", "program": "our DFT code", "energy_above_hull_meV_per_atom": 5, "magnetic_order": "none"}, "notes_on_the_results": {"notes": ["Aligned by the mean electrostatic potential, HSE06's valence-band top lies 0.32 eV below r²SCAN+rVV10's, and its conduction-band bottom 0.14 eV above r²SCAN+rVV10's, whose gap is 1.41 eV with the supercell's settings. The chemical potentials are bounded by the crystal's competing phases, calculated in our DFT code with r²SCAN+rVV10 at 0 K. Any lower form of its own formula is ignored. These energies put the crystal 5 meV per atom above its competing phases of other formulas, which is within the functional's error, so it is taken as level with them, which narrows the chemical potentials' range or fixes them.", "p-type limit: −0.10 eV, counted from the valence-band top into the gap, and so inside the band. Only with the Fermi level there would the P vacancy (3+) cost nothing. By HSE06's edges that is too near the edge to tell whether p-type doping is hindered. This is with chemical potentials, counted from the elements at 0 K, of −2.32 eV for Sr and −0.29 eV for P, in equilibrium with solid Sr₃P₄ from the Materials Project and solid SrP₃ from the Materials Project.", "In that growth, with the Fermi level at the valence-band top, the formation energies, in the order in which the donors would pin it, are 0.30 eV for the P vacancy (3+), 0.32 eV for the P vacancy (2+, spin 1/2), 0.63 eV for interstitial P (3+), 0.31 eV for the P vacancy (+), 1.07 eV for P on Sr (3+), 2.25 eV for Sr on P (5+), 1.12 eV for P on Sr (2+, spin 1/2), 1.22 eV for interstitial P (2+, spin 1/2), 1.89 eV for Sr on P (3+), 1.01 eV for P on Sr (+), 9.74 eV for the P₈ vacancy (9+, spin 1/2), 8.75 eV for the P₈ vacancy (8+), 1.12 eV for interstitial P (+), 8.25 eV for the P₈ vacancy (7+, spin 1/2), 2.53 eV for interstitial Sr (2+), 8.13 eV for the P₈ vacancy (6+, spin 1), 8.24 eV for the P₈ vacancy (5+, spin 1/2), 8.66 eV for the P₈ vacancy (4+, spin 1), 2.92 eV for Sr on P (+, spin 1), 9.88 eV for the P₈ vacancy (3+, spin 1/2), 3.59 eV for interstitial Sr (+, spin 1/2) and 11.48 eV for the P₈ vacancy (2+). Where a defect costs more at a greater charge, by these energies it never takes that charge with the Fermi level in the gap. Around the P vacancy (3+), one P atom nearby moves 1.1 Å away from the site, and then has 4 P at 2.12 to 2.37 Å.", "n-type limit: −0.09 eV, counted from the conduction-band bottom into the gap, and so inside the band. Only with the Fermi level there would Sr on P (3−) cost nothing. By HSE06's edges that is too near the edge to tell whether n-type doping is hindered. This is in the same growth.", "In that growth, with the Fermi level at the conduction-band bottom, the formation energies, in the order in which the acceptors would pin it, are 0.28 eV for Sr on P (3−), 0.31 eV for the Sr vacancy (2−), 1.30 eV for P on Sr (3−), 0.93 eV for Sr on P (2−, spin 1/2), 2.19 eV for the P vacancy (4−, spin 1/2), 3.09 eV for P on Sr (5−), 2.49 eV for P on Sr (4−, spin 1/2), 1.33 eV for P on Sr (2−, spin 1/2), 2.21 eV for interstitial P (3−), 2.41 eV for the P vacancy (3−, spin 1), 1.84 eV for interstitial P (2−, spin 1/2), 1.16 eV for interstitial P (−), 2.68 eV for the P vacancy (2−, spin 3/2), 1.41 eV for the Sr vacancy (−, spin 1/2), 1.52 eV for P on Sr (−), 1.91 eV for Sr on P (−) and 3.49 eV for the P vacancy (−, spin 1). Where a defect costs more at a greater charge, by these energies it never takes that charge with the Fermi level in the gap. Sr on P (3−) has 7 P at 2.87 to 3.29 Å, where P had 4 P at 2.17 to 2.39 Å, and lies 0.6 Å off the site, and one P atom has moved 1.1 Å away from the defect's site.", "Sr on P (2+) and Sr on P (4+) are left out, since each doesn't hold that charge here, and takes electrons from the valence band or from distant atoms. The P₈ vacancy (2−) and the P₈ vacancy (−) are left out, since each doesn't hold that charge here, and gives electrons to the conduction band or to distant atoms. Whether a defect holds a charge was tested only in PBEsol or r²SCAN, so a state that is left out might be held with the Fermi level between r²SCAN's band edge and HSE06's. Both limits lie beyond r²SCAN's own band edges, so such a state could pin the Fermi level sooner. A hole or an electron in a wide orbital that is made of a band's own states is taken to move with that band's edge from r²SCAN to HSE06. The formation energies above include that change, which is 0.28 eV for the P₈ vacancy (2+), 0.14 eV for the P₈ vacancy (3+, spin 1/2), 0.28 eV for interstitial P (3−), 0.14 eV for interstitial P (2−, spin 1/2) and 0.14 eV for P on Sr (4−, spin 1/2)."]}, "run_times": {"this_property": ["Our DFT code, r²SCAN single point, 2 runs (13 atoms): 5 s (30 k-points) and 23 s (120 k-points) on 4 vCPUs (AMD EPYC).", "Our DFT code, r²SCAN single point with band energies, 2 runs (13 atoms, 30 k-points): 6 s (bands at 46 k-points) and 10 s (bands at 78 k-points) on 16 vCPUs (AMD EPYC).", "Our DFT code, r²SCAN single point with band energies, 2 runs (13 atoms, 30 k-points): 13 s (bands at 10 k-points) and 14 s (bands at 30 k-points) on 4 vCPUs (AMD EPYC).", "Our DFT code, HSE06 single point with band energies (13 atoms, 48 k-points, bands at 6 k-points): 2.8 min on 16 vCPUs (AMD EPYC).", "Our DFT code, r²SCAN single point with band energies (13 atoms, 63 k-points, bands at 4 k-points): 12 s on 4 vCPUs (Intel Xeon).", "Our DFT code, r²SCAN DFPT Γ-point phonons, permittivity and Born charges with their ground state (13 atoms, 84 k-points, further k-points of its own for the field's response): 74 s on 16 vCPUs (AMD EPYC).", "pydefect, finite-size charge corrections, 189 runs: 2 to 5 s each on 4 vCPUs, summing to 7.0 min.", "Its runs, timed or not, include those on the perfect crystal, and any on an element, but not those behind its hull of competing phases."]}}